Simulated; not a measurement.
{"formula": "Sc4HfN4", "space_group": "I4/m", "property": "optical response and colour of a metal", "method": {"name": "r²SCAN", "program": "dft", "known_error": "In our tests on 21 metals, its reflectance near 633 nm missed the measured one by 4 percentage points in the median, but by 19 to 28 in copper, TiN and AuAl₂, and in an earlier test by 38 in VN."}, "notes": ["The spectrum is that of independent particles, without local fields or spin–orbit coupling. The free electrons' damping isn't calculated, but taken as 0.1 eV. The transitions between bands are smeared by 0.1 eV, and their lifetimes, which would smooth peaks and dips, are left out.", "A reflectance is a flat surface's at normal incidence, and the colour is that of its mirror reflection in daylight. They and ε are means over polarisations. The film is free-standing and has that mean ε, and the sunlight is AM1.5G. The sphere is far smaller than the wavelength, and a value for a range is a mean over photon energy. The dip is the lowest clear local minimum from 390 to 750 nm, and its place is only rough.", "The lowest plasmon is taken as the first energy at which ε₁ rises through zero with an ε₂ under 2, or under 5 if that zero is sharp. The strongest peak of energy loss can lie far higher. Over 8 eV ε₁ often grazes zero, so the plasmon can be many eV wide, and another zero could have counted. Its energy hasn't been tested against measurement."], "values": {"unscreened_plasma_energy_of_free_electrons_eV": 3.41, "least_unscreened_plasma_energy_over_polarisations_eV": 2.71, "polarisation_of_plasmon_and_onset": "across c", "lowest_plasmon_eV": 14.06, "interband_onset_eV": null, "reflectance_percent": {"450 nm": 21, "550 nm": 31, "633 nm": 48, "650 nm": 50}, "permittivity_at_633_nm": {"ε1": -3.4, "ε2": 8.2}, "dip_in_reflectance": {"wavelength_nm": 440, "reflectance_percent": 20}, "interband_ε2": {"0.5 eV": 35, "0.75 eV": 17, "1 eV": 13, "1.25 eV": 12, "1.5 eV": 16, "2 eV": 7.4, "3 eV": 4.1, "5 eV": 5.3}, "plasmonic_quality_−ε1/ε2_at_633_nm": 0.42, "colour_CIELAB": {"L*": 64, "a*": 11, "b*": 19, "C*": 22}, "sunlight_absorbed_by_an_opaque_piece_percent": 54, "daylight_through_a_10_nm_film_percent": 58, "width_of_hyperbolic_range_eV": 0.0, "absorption_of_a_small_sphere_in_water_um2_per_um3": {"400 to 700 nm": 25, "700 to 1350 nm": 9.7}, "mean_interband_ε2_from_800_to_2500_nm": 16}, "structure": {"cell": {"a": 7.157, "c": 4.5}, "sites": [["Sc", "8h", 0.1875, 0.3914, 0], ["Hf", "2a", 0, 0, 0], ["N", "8h", 0.0972, 0.7061, 0]], "relaxed_in": "r²SCAN", "starting_structure": "a calculated one from the Alexandria database"}, "ground_state": {"method": "r²SCAN", "program": "dft", "energy_above_hull_meV_per_atom": 58, "magnetic_order": "none"}, "notes_on_the_results": {"notes": ["The free electrons' plasma energy is 3.41 eV (3.7 across c and 2.7 along c). The plasmon is given for light polarised across c, where the crystal conducts best. That polarisation's ε₁ first rises through zero at 2.17 eV, but with an ε₂ of 4.2 that is too damped to count as a plasmon. With such a loss a zero counts only if its width is under a fifth of its energy, and this one's width is 1.02 eV. The lowest zero that is sharp, or has little loss, is the plasmon at 14.06 eV.", "Up to 8 eV, the mean ε₂ of the transitions between bands has local peaks of 19 at 1.6 eV and 6.7 at 4.0 eV. For light polarised across c, the ε₂ of the transitions between bands is already over 1 at 0.3 eV, the lowest energy that is looked at, so no onset is given. A clear window, in which it stays under 1 just above the plasmon, is looked for only where the plasmon lies under 5 eV.", "At 633 nm, by axis, ε is −2.1 + 5.4i across c and −6.2 + 14i along c. Depending on the polarisation, it reflects 43% across c and 58% along c, a contrast of 16 points by the unrounded values.", "Between 0.5 and 5 eV, a small sphere of it in water absorbs with its most prominent peak at 2.16 eV, where its cross-section for each volume is 31 μm² per μm³ and ε is −0.07 + 4.2i for the polarisation that absorbs most. By 5 eV that cross-section has risen further, to 38. The sphere's plasmon needs ε₁ near −3.5 and a small ε₂.", "From 0.79 eV to 1.63 eV, ε₁ is negative for one polarisation and positive for another, and that is the widest of several such stretches. But to count as hyperbolic it has to be larger in size than ε₂ in both, and no such range is 0.05 eV wide. Within that stretch it comes nearest at 0.95 eV, where ε is −12 + 18i across c and 5.7 + 8.3i along c."]}, "run_times": {"this_property": ["r²SCAN single point with independent-particle optics (9 atoms, 500 k-points, 62 empty bands): 20 min on 4 vCPUs (AMD EPYC)."]}}